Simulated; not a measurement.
{"formula": "ZrSe3", "space_group": "P2_1/m", "property": "point defect", "of": {"defect": "Zr vacancy"}, "method": {"name": "HSE06 supercell at one k-point, with the atoms held where r²SCAN+rVV10 left them after a search in PBEsol, and corrected for its size", "program": "VASP 6.6.1, with our DFT code for the band gap and the permittivities, and pydefect 0.10.1 for the correction", "known_error": "This sort of defect wasn't checked systematically, but donors' levels deeper than 0.1 eV were 0.3 eV from measured ones on average, and anion vacancies' 0.5 eV."}, "notes": ["Charges from +2 to −4 were calculated, in a supercell of 48 atoms whose images lie 10.3 Å apart. There, at one mean-value k-point, away from Γ, VASP relaxed 20 defect structures with PBEsol, and then, with r²SCAN+rVV10, the best at each charge that the defect held. A relaxation stops, often at its first step in the second functional, once it is predicted to gain under 4 meV more in the first or 8 meV in the second, and that gain is counted. One that runs out of steps may have up to 50 meV left. The size correction (after Kumagai and Oba) uses a static permittivity of 6.9 to 17.4 by axis.", "Each charge's spin was chosen in PBEsol, at a k-point that splits degenerate levels, so a higher one may be the true one."], "caution": "Some of these results are doubtful; see the notes after them.", "values": {"host_band_gap_eV": 1.04, "stable_charges": null, "transition_levels": [{"charges": "0/-1", "above_valence_band_eV": null, "below_conduction_band_eV": null}, {"charges": "-1/-2", "above_valence_band_eV": null, "below_conduction_band_eV": null}]}, "structure": {"cell": {"a": 5.438, "b": 3.762, "c": 9.494, "beta": 97.56}, "sites": [["Zr", "2e", 0.2144, 0.25, 0.3435], ["Se", "2e", 0.0446, 0.25, 0.8267], ["Se", "2e", 0.6141, 0.25, 0.8326], ["Se", "2e", 0.737, 0.25, 0.4456]], "relaxed_in": "r²SCAN+rVV10", "starting_structure": "a measured one from the Crystallography Open Database"}, "ground_state": {"method": "r²SCAN+rVV10", "program": "our DFT code", "energy_above_hull_meV_per_atom": 0, "magnetic_order": "none"}, "notes_on_the_results": {"notes": ["VASP then ran HSE06 on five of the defect's structures and on the perfect cell, with the atoms held. Those are the states that were stable in r²SCAN or might become so, and the hybrid hasn't tested any other charge. The valence-band top is the perfect cell's highest level, moved by r²SCAN's step from its k-point to the true top, and the gap of 1.0 eV is HSE06's by our DFT code.", "The study in r²SCAN has these doubts. A separate search, for the crystal's neutral vacancies, which our DFT code relaxed from a learned potential's guesses, found this defect lower, with a formation energy at the valence-band top of 2.12 eV at a charge of 0. So which charges are stable isn't settled, nor is any level or energy that this undercuts. The hybrid ran only on its structures, so a level beside a charge of 0, −1 and −2 isn't settled here either.", "A carrier is widely spread in the hybrid. In so small a cell its exchange with itself and the size correction then make its level too deep, so that isn't settled. In our tests such acceptors came out 0.15 to 0.35 eV deeper than measured.", "A charge of +1 isn't counted, since its last carriers are probably the band's own, which only so small a cell holds near the defect.", "As the Fermi level rises through the gap, the defect's charge seems to go from +1 to 0, then −1, then −2. (+1/0) isn't settled, and came out 0.08 eV above the valence-band top and 0.96 eV below the conduction-band bottom. (0/−1) isn't settled, and came out 0.27 eV above the valence-band top and 0.77 eV below the conduction-band bottom. (−1/−2) isn't settled, and came out 0.96 eV above the valence-band top and 0.07 eV below the conduction-band bottom.", "Counting from the valence-band top, the study from r²SCAN+rVV10's energies, in the same gap, has (0/−1) at 0.38 eV; (−1/−2) at 0.67 eV. Not all of that study's levels are settled.", "At a charge of 0, with two unpaired electrons and 66% of the atoms' spin on four Se, its 8 nearest Se (at first 2.73 to 2.89 Å away) move by up to 0.3 Å outwards and 0.4 Å inwards. At a charge of −1, with one unpaired electron and 79% of the atoms' spin on six Se, its 8 nearest Se (at first 2.73 to 2.89 Å away) move by up to 0.2 Å outwards and 0.1 Å inwards. At a charge of +1, with one unpaired electron and 75% of the atoms' spin on four Se, its 8 nearest Se (at first 2.73 to 2.89 Å away) move by up to 0.4 Å outwards and 0.4 Å inwards. At a charge of −2, its 8 nearest Se (at first 2.73 to 2.89 Å away) move by up to 0.3 Å outwards.", "At a charge of +1 a carrier has a wide orbital, which in so small a cell gains up to 0.11 eV too much by exchange with itself, so it may be bound that much less.", "That near the conduction-band bottom, and at so high a charge, (−1/−2) may not lie in the gap at all, given the error of the correction for the cell's size.", "The remaining notes are on the crystal's structure and ground state.", "At its size, the gap in r²SCAN+rVV10 is typically 20 to 40% too narrow, by our tests, and can be under half the real one."]}, "run_times": {"this_property": ["Our DFT code, r²SCAN single point, 2 runs (8 atoms): 15 s (48 k-points) and 20 s (210 k-points) on 4 vCPUs (Intel Xeon).", "Our DFT code, r²SCAN single point with band energies (8 atoms, 120 k-points, bands at 191 k-points): 21 s on 16 vCPUs (Intel Xeon).", "Our DFT code, r²SCAN single point with band energies, 4 runs (8 atoms, 120 k-points): from 7 s (bands at 4 k-points) to 17 s (bands at 29 k-points) on 4 vCPUs, summing to 49 s.", "Our DFT code, HSE06 single point with band energies (8 atoms, 80 k-points, bands at 4 k-points): 56 s on 16 vCPUs (AMD EPYC).", "Our DFT code, r²SCAN DFPT Γ-point phonons, permittivity and Born charges with their ground state (8 atoms, 120 k-points, 480-point k-mesh for the density and further k-points of its own for the field's response): 7.6 min on 16 vCPUs (Intel Xeon).", "pydefect, finite-size charge corrections, 27 runs: 2 to 3 s each on 4 vCPUs, summing to 62 s.", "Its runs, timed or not, include those on the perfect crystal, and the semilocal search for the defect's structures."]}}